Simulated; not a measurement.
{"formula": "Cd3BeTe4", "space_group": "P-43m", "property": "point defect", "of": {"defect": "Al on Be's site"}, "method": {"name": "r²SCAN+rVV10 supercell at one k-point, searched from several starting structures in PBEsol, corrected for its size, and set against HSE06's band edges", "program": "VASP 6.6.1, with our DFT code for the band edges and the permittivity, and pydefect 0.10.1 for the correction"}, "notes": ["Charges from +1 to −1 were calculated, in a supercell of 48 atoms whose images lie 10.9 Å apart. There, at one mean-value k-point, away from Γ, VASP relaxed eleven defect structures with PBEsol, and then, with r²SCAN+rVV10, the best at each charge that the defect held. A relaxation stops, often at its first step in the second functional, once it is predicted to gain under 4 meV more in the first or 8 meV in the second, and that gain is counted. One that runs out of steps may have up to 50 meV left. The size correction (after Kumagai and Oba) uses a static permittivity of 10.2.", "Only the nearest neighbours are listed, so longer bonds may be left out.", "The remaining notes are on the crystal's structure and ground state.", "The gap in r²SCAN+rVV10 is typically 20 to 30% too narrow, by our tests.", "With spin–orbit coupling a gap in r²SCAN+rVV10 is usually too narrow, so it needn't be nearer the real one than the gap without."], "values": {"host_band_gap_eV": 2.1, "stable_charges": [1, 0], "transition_levels": [{"charges": "+1/0", "above_valence_band_eV": 2.08, "below_conduction_band_eV": 0.02, "kind": "shallow donor"}], "formation_energy_with_fermi_level_at_valence_band_top_eV": {"+1": -1.12, "0": 0.96, "-1": 3.27}, "formation_energy_with_fermi_level_in_mid_gap_eV": -0.07, "growth_for_these_energies": {"favours_the_defect": "most", "chemical_potentials_from_elements_at_0_K_eV": {"Al": -0.04, "Be": 0.0}, "in_equilibrium_with": ["the phases into which the crystal would decompose, in its place", "elemental Be", "solid BeTe from the Materials Project", "solid CdTe from the Materials Project", "solid CdAl₂Te₄ from the Materials Project"]}}, "structure": {"cell": {"a": 6.294}, "sites": [["Cd", "3c", 0, 0.5, 0.5], ["Be", "1a", 0, 0, 0], ["Te", "4e", 0.2278, 0.2278, 0.2278]], "relaxed_in": "r²SCAN+rVV10", "starting_structure": "a calculated one, made by putting other elements into a structure from the Materials Project or the Crystallography Open Database and relaxing it with the learned potential PET-OMat"}, "ground_state": {"method": "r²SCAN+rVV10", "program": "our DFT code", "energy_above_hull_meV_per_atom": 30, "magnetic_order": "none"}, "notes_on_the_results": {"notes": ["Aligned by the mean electrostatic potential, HSE06's valence-band top lies 0.22 eV below r²SCAN+rVV10's, and its conduction-band bottom 0.16 eV above r²SCAN+rVV10's, whose gap is 1.71 eV with the supercell's settings. These values leave out spin–orbit coupling, which narrows the ground state's gap by 0.26 eV. Unless it is said below, a deep level stays put while those edges move, so its depth changes by that edge's shift.", "The level (+1/0) is shallow: no deeper state of its electron was found by a search that began in PBEsol, and a hydrogen-like model with a calculated band mass of 0.14 free-electron masses binds it by roughly 0.018 eV. No negative state was found to be stable in the gap (though the crossing (+1/−1) lies only 0.10 eV inside the conduction band).", "At a charge of +1, it has 4 Te at 2.65 Å, where Be had 4 Te at 2.48 Å.", "At a charge of −1 it or the atoms near it can rearrange, but the best such structure that was found misses being stable by 0.21 eV where it comes nearest: it has 3 Te at 2.83 to 2.86 Å and 3 Cd at 3.06 to 3.10 Å, where Be had 4 Te at 2.48 Å (of which 1 Te is now 4.44 Å away), and lies 2.0 Å off the site.", "These energies put the crystal 30 meV per atom above its competing phases of other formulas, which is within the functional's error, so it is taken as level with them, which narrows the chemical potentials' range or fixes them.", "With the Fermi level less than 1.12 eV above the valence-band top its energy is below zero, so it would form until it had pushed the Fermi level back."], "on_the_method": {"known_error": "Twenty donors' levels were 0.15 eV from measured ones on average, but the seven deeper than 0.1 eV were 0.4 off and the worst 1.4; formation energies were 0.5 eV off for Schottky and Frenkel pairs, nearly all in halides, and a like calculation of neutral oxygen vacancies was 0.8 eV off."}}, "run_times": {"this_property": ["Our DFT code, r²SCAN single point, 2 runs (8 atoms): 6 s (54 k-points) and 12 s (256 k-points) on 4 vCPUs (AMD EPYC).", "Our DFT code, r²SCAN single point with band energies, 2 runs (8 atoms, 54 k-points): 6 s (bands at 8 k-points) and 7 s (bands at 19 k-points) on 4 vCPUs (AMD EPYC).", "Our DFT code, HSE06 single point with band energies (8 atoms, 54 k-points, bands at 2 k-points): 37 s on 16 vCPUs (AMD EPYC).", "Our DFT code, r²SCAN single point with band energies (8 atoms, 5×5×5 k-mesh, bands at 4 k-points): 9 s on 4 vCPUs (AMD EPYC).", "Our DFT code, r²SCAN DFPT Γ-point phonons, permittivity and Born charges with their ground state (8 atoms, 54 k-points, 6×6×6 k-mesh for the density and further k-points of its own for the field's response): 1.8 min on 4 vCPUs (AMD EPYC).", "pydefect, finite-size charge corrections, 13 runs: 2 to 3 s each on 4 vCPUs (AMD EPYC), summing to 36 s.", "Its runs, timed or not, include those on the perfect crystal, and any on an element, but not those behind its hull of competing phases."]}}